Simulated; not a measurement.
{"film": "amorphous In–Zn oxide (In:Zn = 1:2)", "defect": "a proton", "series": "Protons in whole cells of amorphous In–Ga–Zn oxides, from film to film", "method": "Plane-wave PAW DFT in our DFT code, at the one k-point (¼, ¼, ¼) and at the film's own fixed lattice. r²SCAN found the structures, with the middle of a smooth cutoff at 330 eV in the searches and then at 540 eV. HSE06, DD-PBE0 and HISS are single points at those structures, at 510 eV. DD-PBE0 has 1/ε∞ = 0.249 of exact exchange, by the film's calculated ε∞, and HISS is a double range-separated hybrid. An even number of electrons was relaxed without spin, and then tested for a lower magnetic state in r²SCAN, but not in the hybrids. \"HSE06, relaxed\" has each structure converged again in HSE06. The search alone was at the k-point (½, ½, ½). A site is named by the metals about its O in the perfect film. The proton was relaxed from three starts on every O, and from more on the lower ones, with no anneal of the film. The hydride was relaxed in holes throughout the cell, and again about the lowest. A minimum or a hop wasn't kept if its atoms that move over 0.5 Å are 20 or more, and form a chain across the cell, and so join their own images. A glass can relax for good when it's disturbed. So at low or limiting minima the defect was undone and the film relaxed, and any gain of over 0.05 eV was added back there, and at each minimum that is nearer to that film than to the first. That test can miss a gain, so a low site may still owe some of its depth to one. It can also find a gain that a form hadn't taken, which puts that form too high. At −1, H was also searched throughout the cell as a hydroxyl beside two electrons that metals trap, mostly by drawing two metals together as the O between them made way. That search was at (¼, ¼, ¼), and passed over any form whose undoing left the glass itself lower. Each such form has its own correction for images. It had no hops, so how fast it arises is unknown. The table's energies are r²SCAN single points at 540 eV on the search's structures. An O's lowest minimum may also be one that the search for hops came upon, and the low sites were searched hardest. The cell's lowest were relaxed again at 540 eV. A linear fit of ours, of the hybrids' energies to interatomic distances, then picked any further minima of charge +1 that a hybrid might put under the lowest, and up to three of those were converged too. One was passed over if it lay in another relaxed film, or if its own or a neighbour's undoing showed a gain in r²SCAN, or by that fit one of over half its depth in a hybrid. No value is the fit's. A formation energy has the Fermi level at the same method's conduction edge, with the atoms at rest, counts O from ½O₂ and H from ½H₂, and has Kumagai and Oba's correction for a charge's images, as the mean over the cell's converged structures at that charge. The level is the Fermi level at which the lowest forms that were found at the two charges tie, wherever they lie in the cell. It's counted from that edge, so one in the gap is negative. Lengths, charges and harmonic wavenumbers are r²SCAN's. In, Ga and Zn count as bonded to O within 2.65, 2.35 and 2.5 Å, and to H within 2.45, 2.2 and 2.25. A bond to O is broken or made if it passes that by 0.15 Å on both sides.", "film's_making": "The film is modelled by 7 cubic, periodic and stoichiometric cells of 156 atoms, with no surface and no hydrogen of their own. A learned potential cooled each from a melt, at 10 K/ps from 1,900 to 700 K, at no pressure. 1 more of this film's cells was dropped for beginning to crystallise. r²SCAN relaxed the cells to zero pressure, though a cube keeps a shear stress of about 1 GPa, and aged them: it put a vacancy (neutral, and +2) or a proton at each O, or a hydride beside each metal atom, relaxed, undid that and relaxed again, and kept any form that was over 0.04 eV lower with no O–O or metal–metal bond. A wider search can still find lower ones. A sputtered or ALD film isn't made so, and its structure may differ.", "known_errors": "In six cells of different compositions, r²SCAN's search for the proton went on with more starts at every O and about 70% more hops, which lowered the lowest site in one, by 0.06 eV. An anneal by a learned potential, of 32 ps at up to 900 K, then led to a deeper site in two, by 0.12 and 0.18 eV (9 and 15% of the long-range barrier), or in all six, by up to 0.5, if changes that span the cell count. None of those cells was of lowered density. Some of a site's depth in a hybrid may be a gain of the film's that r²SCAN lacks. The remaining tests were of defects at single sites in such films. Forms in five compositions were relaxed again in cells eight times as large, in r²SCAN at the lower cutoff and with no new search. Some bare vacancies then gave their electrons to the band, and fell by 0.4 to 1.5 eV (30% of r²SCAN's gap or more), so the small cell can hold forms that a film wouldn't. They were all three neutral ones whose filled level lay within 0.3 eV of the conduction edge, three of 13 from there to 0.7, and seven of nine at +1 within 0.6, but none of 13 deeper forms. With electrons kept at the defect, 39 levels moved by 0.05 eV (root mean square; 4% of that gap), and 81 formation energies by 0.06, but 20 others, in which more than five atoms move over 0.5 Å, by 0.18 (15%). At the same structures, 16 r²SCAN levels differed in VASP by 0.04 eV, and 40 formation energies by 0.07 (root mean squares; 3 and 5% of the gap). From each method's conduction edge, 29 levels lay on average 0.57 eV higher in r²SCAN than in the RPA with G₀W₀'s edge, and 0.40 higher in HSE06 (19 and 14% of G₀W₀'s gap). DD-PBE0's and HISS's differed from the RPA's by 2 and 5% of it (root mean squares), though their gaps are 17% wider. Those tests were made before the hydroxyl was searched at −1. With about twice the starts its energy stayed within 0.05 eV at 17 of 24 sites, fell at six, by up to 0.3 eV (about 25% of r²SCAN's gap), and rose at one, by 0.4. A site then also starts from the whole cell's other minima, which lowered about one in eight, by a median of 0.3 eV and up to 1.2. Others may be missed by as much. In cells eight times as large, 20 forms with two electrons trapped beside one H were relaxed again too. Five of the nine whose filled level lay over r²SCAN's conduction edge or within 0.3 eV of it gave them to the band, but none of 11 deeper ones. With their electrons kept, their levels moved by 0.05 eV (root mean square; 3% of r²SCAN's gap). With the hydroxyl, 13 r²SCAN levels differed in VASP by 0.02 eV (2% of the gap), and 11 lay on average 0.57 eV over the RPA's, HSE06's 0.36 over, DD-PBE0's 0.04 under and HISS's 0.06 over (19, 12, 1 and 2% of G₀W₀'s gap). The correction for images puts its whole charge at the H, which by a model of two point charges lowers its level by about 0.02 eV.", "lab_check": "We found no measured thermodynamic level or formation energy of this defect in an amorphous film, so those and their trends with composition are unchecked. r²SCAN and HSE06 make H a shallow donor in crystalline ZnO, In₂O₃ and β-Ga₂O₃, as H or muonium is observed to be, while DD-PBE0 and HISS put its (+1/−1) level 0.3 eV under β-Ga₂O₃'s conduction edge. In dense amorphous InGaZnO₄ each method makes the lowest H⁺ stabler than the lowest H⁻ up to the conduction edge, in all eight cells, and in HSE06 no neutral atom was stable at any of 58 sites, as measured carriers and muons imply. A hydroxyl beside two trapped electrons, which was searched after that check, is stabler than the cell's lowest H⁺ at the edge in one of them in DD-PBE0 and HISS, and in none in r²SCAN or HSE06. With no bar set, H⁻'s filled level there (at the 50 or so sites where it stood out from the valence band) was on average 27% shallower in HSE06 than a measured state that grows with H but may be OH's, and 3 to 6% deeper in HISS and DD-PBE0. Five of hydrogen's harmonic wavenumbers in crystalline ZnO and In₂O₃ were 5.3% from measured ones in r²SCAN (root mean square, with the stretches' anharmonicity taken out), which just misses our bar of 5%. HSE06's gap of amorphous InGaZnO₄ is 21% under measured ones, and DD-PBE0's and HISS's are 8 to 9% over.", "cell": {"name": "cell 4", "atoms": "In24 Zn48 O84", "side_Å": 12.48, "film's_density_g/cm³": 6.17, "defects_per_cm³": "5e+20"}, "table_in_r²SCAN": {"columns": "the O and its metals; and at its lowest minimum, H's distances to that O and to the next in Å, the furthest move of an atom of the film in Å, and the energy. Energies are in eV, over the table's lowest.", "rows": ["72 Zn4 0.969 2.38 1.1 0.63", "73 Zn4 0.990 1.75 0.9 0.68", "74 In2Zn3 1.042 1.44 0.7 0.31", "75 In2Zn2 0.977 2.13 0.8 1.14", "76 In2Zn2 0.972 2.15 0.8 0.97", "77 In2Zn2 1.004 1.78 1.1 0.93", "78 InZn3 0.991 1.73 0.9 0.54", "79 In2Zn2 0.997 1.65 0.8 0.86", "80 In2Zn2 0.974 2.02 0.4 0.76", "81 In2Zn2 0.975 2.15 0.9 0.87", "82 InZn3 1.017 1.62 1.1 0.90", "83 InZn2 1.035 1.53 0.3 0.07", "84 InZn2 0.995 1.77 0.8 0.55", "85 In2Zn2 0.991 1.78 1.0 0.86", "86 In3Zn 0.992 1.75 0.5 0.69", "87 In2Zn2 0.996 1.66 0.6 0.85", "88 In2Zn 0.982 2.11 0.7 0.96", "89 In3Zn 1.003 1.62 1.0 0.21", "90 InZn3 0.983 1.99 0.7 1.03", "91 InZn3 1.018 1.58 0.3 0.55", "92 In2Zn2 0.999 1.69 1.4 0.72", "93 In2Zn3 0.986 1.84 0.6 0.83", "94 InZn3 1.011 1.65 0.7 0.88", "95 In2Zn 1.024 1.55 0.3 0.01", "96 In2Zn2 0.979 2.05 0.9 1.12", "97 In3Zn 0.976 2.34 0.5 0.59", "98 InZn3 0.977 1.98 1.1 0.54", "99 InZn3 1.017 1.54 0.6 1.06", "100 In2Zn2 1.017 1.57 0.9 1.17", "101 In2Zn2 0.997 1.74 0.8 1.10", "102 Zn5 1.020 1.55 0.9 1.10", "103 InZn3 0.978 2.06 1.1 1.28", "104 InZn3 0.973 2.03 0.9 0.74", "105 Zn4 0.976 2.01 1.0 0.64", "106 In3Zn2 0.986 1.77 0.5 0.93", "107 InZn2 0.971 2.16 0.7 0.27", "108 InZn3 0.991 1.66 0.5 0.88", "109 InZn2 0.972 2.36 0.5 0.21", "110 In2Zn2 1.034 1.54 0.6 0.70", "111 In2Zn2 1.037 1.51 0.6 1.20", "112 InZn3 1.011 1.59 0.7 0.64", "113 In2Zn 1.013 1.66 0.5 0.99", "114 In2Zn2 0.972 2.25 0.3 0.44", "115 InZn3 0.997 1.74 0.8 0.74", "116 In2Zn2 0.980 2.01 0.5 0.90", "117 In4 0.981 1.86 0.6 0.94", "118 In2Zn2 0.980 1.96 1.0 1.28", "119 InZn3 0.968 2.31 0.8 0.50", "120 Zn4 1.024 1.52 1.0 0.30", "121 InZn3 0.967 2.83 1.1 0.86", "122 In2Zn2 0.978 1.95 0.9 0.61", "123 In2Zn2 0.977 2.34 0.5 0.86", "124 InZn3 0.990 1.80 0.6 0.88", "125 Zn4 0.973 2.12 0.7 0.44", "126 InZn3 1.003 1.76 0.5 0.91", "127 InZn3 0.985 1.82 0.8 0.88", "128 InZn3 0.969 2.40 0.6 0.39", "129 InZn3 1.013 1.64 0.9 0.51", "130 InZn3 1.051 1.49 0.9 0.48", "131 InZn2 0.978 1.93 0.3 0.38", "132 In2Zn2 0.973 1.93 0.6 0.27", "133 In2Zn2 0.970 2.11 1.0 0.60", "134 In4 1.009 1.66 0.6 1.37", "135 In3Zn 1.033 1.56 0.8 0.74", "136 InZn3 0.990 1.81 0.7 0.83", "137 InZn3 0.983 1.84 0.9 0.26", "138 In2Zn 0.984 1.94 0.7 0.57", "139 Zn3 0.972 2.19 0.8 0.19", "140 In2Zn2 0.988 1.75 0.7 0.56", "141 InZn3 1.022 1.56 1.4 0.28", "142 In2Zn2 0.973 2.21 0.9 0.60", "143 In2Zn2 0.994 1.70 1.7 0.69", "144 InZn3 0.997 1.71 1.2 1.15", "145 InZn3 0.975 1.90 0.9 0.53", "146 In2Zn 0.970 2.51 0.7 0.95", "147 In2Zn2 0.968 2.23 0.4 0.52", "148 InZn3 0.971 2.05 1.7 0.70", "149 In2Zn2 0.984 1.75 0.9 0.50", "150 In2Zn2 1.013 1.64 0.9 0.60", "151 In4 1.029 1.47 0.6 1.33", "152 In2Zn 0.972 2.30 0.3 0.59", "153 InZn3 0.966 2.20 1.0 0.31", "154 InZn3 0.989 1.88 1.1 0.00", "155 Zn4 0.982 1.86 0.8 0.93"], "mean_eV": 0.71, "standard_deviation_eV": 0.31, "mean_by_metals_eV": {"InZn2": "0.30 at 5 sites", "In3Zn": "0.56 at 4 sites", "Zn4": "0.60 at 6 sites", "In2Zn": "0.68 at 6 sites", "InZn3": "0.69 at 28 sites", "In2Zn2": "0.80 at 27 sites", "In4": "1.21 at 3 sites"}}, "cell's_gap_eV": {"r²SCAN": 0.91, "HSE06": 2.02, "DD-PBE0": 2.7, "HISS": 2.91, "HSE06, relaxed": 2.09}, "lowest_at_charge_+1": [{"site": "O 154 (InZn3)", "its_metals_in_the_perfect_film_(and_how_many_O_each_has)": "Zn at 2.01 Å (4 O), Zn at 2.04 Å (5 O), Zn at 2.09 Å (4 O), In at 2.21 Å (5 O)", "hydrogen_is": "a hydroxyl", "hydrogen": [{"nearest_O_Å": 0.989, "next_O_Å": 1.89, "between_those_O_Å": 2.86, "nearest_O's_metals": "Zn at 2.11 Å (5 O), Zn at 2.13 Å (4 O), In at 2.31 Å (5 O)", "Bader_charge_e": 0.6}], "H's_wavenumbers_cm⁻¹": [3288, 1114, 879], "film's_change": {"furthest_move": "Zn by 1.14 Å", "move_over_0.5_Å": "1 Zn", "bonds_broken": "1 Zn–O", "bonds_made": "1 Zn–O"}, "atoms_within_3.5_Å_xyz": "H 0.00 0.00 0.00; O -0.87 0.46 0.03; O 1.66 -0.80 -0.42; Zn -1.85 -0.69 -1.44; Zn 2.23 1.02 0.00; Zn -0.51 2.53 0.36; In -2.13 -0.72 1.58; O -0.39 -1.38 2.37; O 1.96 0.54 1.93; Zn 1.20 -2.58 -0.97; O -0.73 -2.57 -1.44; O 1.37 2.71 -0.25; In 2.60 -1.44 1.40; Zn 0.62 -0.06 3.24; O -2.93 -1.68 -0.08", "formation_energy_eV": {"r²SCAN": -1.38, "HSE06": -1.28, "DD-PBE0": -0.99, "HISS": -1.05, "HSE06, relaxed": -1.22}}, {"site": "O 95 (In2Zn)", "its_metals_in_the_perfect_film_(and_how_many_O_each_has)": "Zn at 1.91 Å (4 O), In at 2.07 Å (5 O), In at 2.12 Å (6 O)", "hydrogen_is": "a hydroxyl", "hydrogen": [{"nearest_O_Å": 1.024, "next_O_Å": 1.55, "between_those_O_Å": 2.57, "nearest_O's_metals": "Zn at 2.05 Å (4 O), In at 2.16 Å (5 O), In at 2.25 Å (6 O)", "Bader_charge_e": 0.61}], "H's_wavenumbers_cm⁻¹": [2570, 1285, 1200], "film's_change": {"furthest_move": "O by 0.27 Å"}, "atoms_within_3.5_Å_xyz": "H 0.00 0.00 0.00; O 0.68 0.71 0.28; O -1.19 -0.91 -0.41; Zn -2.03 0.82 -0.87; Zn -0.55 1.99 1.30; O -0.92 0.32 2.36; In 2.06 0.71 -1.38; In 1.27 -0.22 2.25; O 2.12 -1.41 -0.95; In -1.70 -1.62 1.50; O 0.33 -2.18 1.88; Zn 1.11 -2.74 0.19; Zn -0.83 -2.13 -1.94; O -1.90 2.54 0.03", "formation_energy_eV": {"r²SCAN": -1.36, "HSE06": -1.22, "DD-PBE0": -0.92, "HISS": -0.89, "HSE06, relaxed": -1.18}}, {"site": "O 95 (In2Zn)", "its_metals_in_the_perfect_film_(and_how_many_O_each_has)": "Zn at 1.91 Å (4 O), In at 2.07 Å (5 O), In at 2.12 Å (6 O)", "hydrogen_is": "a hydroxyl", "hydrogen": [{"nearest_O_Å": 1.02, "next_O_Å": 1.57, "between_those_O_Å": 2.58, "nearest_O's_metals": "Zn at 2.04 Å (4 O), In at 2.18 Å (5 O), In at 2.25 Å (6 O)", "Bader_charge_e": 0.61}], "H's_wavenumbers_cm⁻¹": [2642, 1275, 1185], "film's_change": {"furthest_move": "Zn by 0.67 Å", "move_over_0.5_Å": "1 Zn", "bonds_broken": "1 Zn–O", "bonds_made": "1 Zn–O"}, "atoms_within_3.5_Å_xyz": "H 0.00 0.00 0.00; O 0.68 0.70 0.27; O -1.21 -0.92 -0.41; Zn -2.05 0.81 -0.86; Zn -0.54 1.99 1.28; O -0.92 0.34 2.36; In 1.26 -0.21 2.25; In 2.06 0.68 -1.42; O 2.10 -1.42 -0.96; In -1.73 -1.60 1.50; O 0.30 -2.18 1.89; Zn 1.09 -2.74 0.20; Zn -0.84 -2.15 -1.93; O -1.91 2.53 0.03", "formation_energy_eV": {"r²SCAN": -1.36, "HSE06": -1.2, "DD-PBE0": -0.9, "HISS": -0.88, "HSE06, relaxed": -1.15}}], "lowest_H⁻_at_charge_−1,_from_144_starts": [{"hydrogen_is": "H on metal", "hydrogen": [{"nearest_O_Å": 2.514, "its_metals": "Zn at 1.65 Å (4 O), In at 1.82 Å (4 O), Zn at 2.19 Å (4 O)", "Bader_charge_e": -0.43}], "H's_wavenumbers_cm⁻¹": [1708, 1050, 584], "film's_change": {"furthest_move": "O by 1.48 Å", "move_over_0.5_Å": "1 O", "bonds_broken": "1 In–O", "bonds_made": "1 Zn–O"}, "atoms_within_3.5_Å_xyz": "H 0.00 0.00 0.00; Zn -0.02 -1.00 -1.32; In 1.44 0.03 1.12; Zn -0.05 2.11 -0.59; O 0.68 1.99 1.37; O 0.05 1.09 -2.29; O -0.04 -2.73 -0.41; O -1.94 -1.09 -1.74; O 0.81 -1.66 2.18; O -1.74 0.18 2.32; O -2.06 2.08 -0.24; O 3.12 -0.36 -0.17; O 1.59 -1.37 -2.50; Zn -0.52 1.50 2.87; In -1.35 -1.81 2.58; Zn -2.91 0.94 -1.70", "formation_energy_eV": {"r²SCAN": 1.12, "HSE06": 0.98, "DD-PBE0": 0.67, "HISS": 0.65, "HSE06, relaxed": 0.96}}, {"hydrogen_is": "H on metal", "hydrogen": [{"nearest_O_Å": 2.447, "its_metals": "Zn at 1.70 Å (4 O), In at 1.97 Å (5 O)", "Bader_charge_e": -0.45}], "H's_wavenumbers_cm⁻¹": [1319, 1098, 572], "film's_change": {"furthest_move": "O by 0.58 Å", "move_over_0.5_Å": "1 O"}, "atoms_within_3.5_Å_xyz": "H 0.00 0.00 0.00; Zn -0.93 0.92 -1.09; In 1.77 -0.53 -0.69; O 0.98 -0.32 2.22; O 1.09 0.86 -2.15; O -2.48 -0.24 -0.69; Zn 0.22 -1.99 1.73; In -1.56 -2.17 -0.81; O 0.30 -2.04 -1.93; O -1.70 -1.93 1.27; O 1.80 -2.34 0.44; Zn -2.74 0.06 1.29; Zn 0.14 1.30 2.73; O -1.46 2.69 -0.14; O 2.86 1.23 0.07", "formation_energy_eV": {"r²SCAN": 1.16, "HSE06": 1.0, "DD-PBE0": 0.69, "HISS": 0.63, "HSE06, relaxed": 0.97}}], "level_(+1/−1)_with_H⁻_alone_at_−1,_from_the_conduction_edge_eV": {"r²SCAN": 1.25, "HSE06": 1.13, "DD-PBE0": 0.83, "HISS": 0.84, "HSE06, relaxed": 1.09}, "methods_agree_on_its_sign": true, "lowest_hydroxyls_beside_two_trapped_electrons_at_charge_−1,_from_405_starts": [{"hydrogen_is": "a hydroxyl", "hydrogen": [{"nearest_O_Å": 0.998, "next_O_Å": 1.69, "between_those_O_Å": 2.68, "nearest_O's_metals": "Zn at 2.06 Å (4 O), Zn at 2.23 Å (4 O), In at 2.27 Å (6 O)", "Bader_charge_e": 0.61}], "trapped_electrons": {"of_the_highest_filled_level": "In with 4 O has 20% (and gains 0.66 e), Zn with 3 O has 14% (and gains 0.34 e)", "closest_of_those_metals": "In–Zn at 2.76 Å, against 3.36 in the perfect film"}, "H's_wavenumbers_cm⁻¹": [3037, 1083, 1015], "film's_change": {"furthest_move": "O by 1.83 Å", "move_over_0.5_Å": "1 O", "bonds_broken": "1 In–O and 1 Zn–O", "bonds_made": "1 In–O and 1 Zn–O"}, "atoms_within_3.5_Å_xyz": "H 0.00 0.00 0.00; O 0.57 -0.63 -0.53; O -0.74 1.12 1.02; Zn 1.06 1.61 1.58; In -0.56 -0.44 -2.49; In -1.15 -0.80 2.21; Zn 0.11 -2.63 -0.31; Zn 2.65 -0.32 0.22; O -2.16 0.72 -1.72; Zn -2.85 0.92 0.10; Zn 1.78 1.91 -1.50; O -1.38 -2.27 -1.59; O -2.92 -0.80 1.03; O 1.23 2.96 0.07; O 0.62 1.36 -2.98; Zn 1.47 -1.61 2.53; O 2.94 0.21 -1.59; In -1.03 3.19 0.56; O 2.92 1.05 1.59", "formation_energy_eV": {"r²SCAN": 0.54, "HSE06": 0.36, "DD-PBE0": 0.07, "HISS": 0.2, "HSE06, relaxed": 0.31}, "notes": ["Here, in r²SCAN, the highest filled level lies over the conduction edge or within 0.3 eV of it, so in a larger cell the band may take its electrons.", "The film doesn't go back once this form is undone, but in r²SCAN stays 0.99 eV over where it began, which could hide a gain of its own."]}, {"hydrogen_is": "a hydroxyl", "hydrogen": [{"nearest_O_Å": 0.981, "next_O_Å": 1.84, "between_those_O_Å": 2.69, "nearest_O's_metals": "Zn at 2.04 Å (4 O), Zn at 2.21 Å (5 O), In at 2.43 Å (6 O)", "Bader_charge_e": 0.57}], "trapped_electrons": {"of_the_highest_filled_level": "Zn with 3 O has 16% (and gains 0.31 e), In with 4 O has 15% (and gains 0.56 e)", "closest_of_those_metals": "Zn–In at 2.60 Å, against 2.96 in the perfect film"}, "H's_wavenumbers_cm⁻¹": [3424, 1082, 750], "film's_change": {"furthest_move": "O by 1.58 Å", "move_over_0.5_Å": "1 O", "bonds_broken": "1 In–O and 1 Zn–O", "bonds_made": "1 Zn–O"}, "atoms_within_3.5_Å_xyz": "H 0.00 0.00 0.00; O -0.80 -0.56 0.08; O 1.74 0.04 -0.60; Zn -1.12 0.05 2.00; In 0.69 -1.76 -1.42; Zn -2.06 -0.12 -1.67; O -0.22 -0.30 -2.64; In 0.85 1.46 -2.21; Zn 2.53 -0.77 1.16; O -0.94 2.07 1.79; Zn -1.26 2.65 -0.04; O 0.73 2.78 -0.62; Zn 2.22 2.03 0.58; O 2.12 0.83 2.14; O -2.73 1.61 -0.77; O 0.56 -3.42 -0.12; Zn -0.93 -3.09 1.30", "formation_energy_eV": {"r²SCAN": 0.78, "HSE06": 0.62, "DD-PBE0": 0.34, "HISS": 0.47, "HSE06, relaxed": 0.59}, "notes": ["Here, in r²SCAN and HSE06, the highest filled level lies over the conduction edge or within 0.3 eV of it, so in a larger cell the band may take its electrons."]}, {"hydrogen_is": "a hydroxyl", "hydrogen": [{"nearest_O_Å": 0.991, "next_O_Å": 1.65, "between_those_O_Å": 2.55, "nearest_O's_metals": "Zn at 1.93 Å (4 O), In at 2.15 Å (6 O), In at 2.49 Å (6 O)", "Bader_charge_e": 0.6}], "trapped_electrons": {"of_the_highest_filled_level": "In with 4 O has 17% (and gains 0.57 e), In with 4 O has 16% (and gains 0.51 e)", "closest_of_those_metals": "In–In at 2.77 Å, against 3.64 in the perfect film"}, "H's_wavenumbers_cm⁻¹": [3160, 1081, 992], "film's_change": {"furthest_move": "O by 2.29 Å", "move_over_0.5_Å": "2 O and 1 In", "bonds_broken": "2 In–O and 1 Zn–O", "bonds_made": "1 In–O and 1 Zn–O"}, "atoms_within_3.5_Å_xyz": "H 0.00 0.00 0.00; O 0.68 -0.39 -0.60; O -0.35 0.79 1.40; In 1.80 1.23 0.94; In 1.32 -2.06 0.61; Zn 0.41 -0.07 -2.49; In -2.13 -0.44 1.49; O -0.74 -2.28 1.19; O 0.82 2.64 -0.30; Zn -1.14 2.50 0.57; O 1.92 -0.58 2.04; Zn 0.27 -0.12 3.14; Zn -2.47 -1.49 -1.81; O -3.25 -1.14 -0.11; O -2.80 1.61 1.24", "formation_energy_eV": {"r²SCAN": 0.87, "HSE06": 0.51, "DD-PBE0": 0.22, "HISS": 0.12, "HSE06, relaxed": 0.5}, "notes": ["The film doesn't go back once this form is undone, but in r²SCAN stays 1.01 eV over where it began, which could hide a gain of its own."]}], "that_level_with_the_lower_of_H⁻_and_a_hydroxyl_beside_two_trapped_electrons_eV": {"r²SCAN": 0.96, "HSE06": 0.82, "DD-PBE0": 0.53, "HISS": 0.59, "HSE06, relaxed": 0.77}, "methods_agree_on_that_one's_sign": true, "note_on_it": "In r²SCAN it rests on a shallow trap, whose electrons the band may take in a larger cell.", "notes": ["The defect was undone at 73 minima of charge +1, and the film gained under 0.05 eV at each."], "run_times": ["rough r²SCAN relaxations of a search, in our DFT code, 69 runs (156 to 157 atoms): 7 to 57 s each on one H200.", "r²SCAN single points at the search's sites, with the search for lower states, in our DFT code, 4 runs (157 atoms): 45 to 96 s each on one H200.", "r²SCAN relaxation and single point, in our DFT code, 10 runs (156 to 157 atoms): 12 to 20 s each on one H200.", "single points in HSE06, DD-PBE0, HISS, with the search for lower states, in our DFT code, 22 runs (156 to 157 atoms): 34 to 64 s each on one H200.", "HSE06 relaxation and single point, in our DFT code, 10 runs (156 to 157 atoms): 19 to 31 s each on one H200.", "single points in r²SCAN, HSE06, DD-PBE0, HISS, with the search for lower states, in our DFT code (156 atoms): 111 s on one H200.", "single points in HSE06, with the search for lower states, in our DFT code (156 atoms): 34 s on one H200.", "the whole cell's rough r²SCAN force constants, by finite differences, in our DFT code, 19 runs (157 atoms): 102 to 157 s each on one H200.", "r²SCAN saddle search and single point, in our DFT code, 12 runs (157 atoms): 12 to 23 s each on one H200.", "HSE06 saddle search and single point, in our DFT code, 12 runs (157 atoms): 21 to 41 s each on one H200.", "the molecule H₂ in each method, in our DFT code (2 atoms): 80 s on one H200.", "r²SCAN saddle search and single point, in our DFT code, 3 runs (157 atoms): 207 to 294 s each on 8 vCPUs (AMD EPYC, Intel Xeon).", "single points in HSE06, DD-PBE0, HISS, with the search for lower states, in our DFT code, 3 runs (157 atoms): 36 to 57 s each on one H100.", "HSE06 saddle search and single point, in our DFT code, 3 runs (157 atoms): 29 to 56 s each on one H100.", "the whole cell's rough r²SCAN force constants, by finite differences, in our DFT code, 3 runs (157 atoms): 117 to 136 s each on one H100.", "r²SCAN force constants by finite differences, in our DFT code, 9 runs (157 atoms): 10 to 21 s each on one H200.", "rough r²SCAN relaxations of a search, in our DFT code, 107 runs (156 to 157 atoms): 102 to 2,139 s each on 4 vCPUs (AMD EPYC, Intel Xeon).", "r²SCAN relaxation and single point, in our DFT code, 5 runs (156 to 157 atoms): 137 to 143 s each on 8 vCPUs (AMD EPYC).", "single points in HSE06, DD-PBE0, HISS, with the search for lower states, in our DFT code, 3 runs (157 atoms): 559 to 1,614 s each on 16 vCPUs (AMD EPYC, Intel Xeon).", "HSE06 relaxation and single point, in our DFT code, 3 runs (157 atoms): 362 to 574 s each on 16 vCPUs (AMD EPYC).", "r²SCAN force constants by finite differences, in our DFT code, 3 runs (157 atoms): 279 to 485 s each on 8 vCPUs (AMD EPYC, Intel Xeon)."]}